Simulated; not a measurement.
{"formula": "Sb2SeS2", "space_group": "R-3m", "property": "effective masses", "method": {"name": "r²SCAN+rVV10 without spin–orbit coupling or phonons, as the bare bands' conductivity masses, averaged over each edge's carriers at 300 K", "program": "The DFT code and BoltzTraP2 26.3.1", "known_error": "In our tests against HSE06 with spin–orbit coupling, r²SCAN's mean masses were 8% off for the electrons of 12 semiconductors and 13% off for the holes of nine, which were mostly too light."}, "notes": ["A carrier's mass is the harmonic mean over directions.", "The distance to the next band is the least at one k-point, among the states within 0.1 eV of the edge.", "Spin–orbit coupling on its heavy atoms can change the masses markedly.", "The remaining notes are on the crystal's structure and ground state.", "Without spin–orbit coupling, a narrow gap in r²SCAN+rVV10 of a compound of Sb, Te, Hg or Tl can be too wide as well as too narrow.", "With spin–orbit coupling a gap in r²SCAN+rVV10 is usually too narrow, so it needn't be nearer the real one than the gap without."], "structure": {"cell": {"a": 3.938, "c": 28.29}, "sites": [["Sb", "6c", 0, 0, 0.4013], ["Se", "3a", 0, 0, 0], ["S", "6c", 0, 0, 0.2158]], "relaxed_in": "r²SCAN+rVV10", "starting_structure": "a calculated one from the Open Quantum Materials Database"}, "values": {"electron_mass_mₑ": 0.24, "electron_masses_by_direction_mₑ": {"in the ab plane": 0.16, "along c": 4.4}, "electron_density_of_states_mass_mₑ": 0.4, "effective_density_of_conduction_states_at_300_K_per_cm3": 6.3e+18, "conduction_bottom_at": "Γ", "distance_to_the_next_conduction_band_eV": 0.74, "hole_mass_mₑ": 0.57, "hole_masses_by_direction_mₑ": {"in the ab plane": 0.6, "along c": 0.51}, "hole_density_of_states_mass_mₑ": 1.8, "effective_density_of_valence_states_at_300_K_per_cm3": 5.8e+19, "valence_top_at": "Γ", "distance_to_the_next_valence_band_eV": 0.53}, "ground_state": {"method": "r²SCAN+rVV10", "program": "dft", "energy_above_hull_meV_per_atom": 76, "magnetic_order": "none"}, "run_times": {"this_property": ["r²SCAN+rVV10 single point with band energies, 2 runs (5 atoms, 242 k-points): 8 s (bands at 60 k-points) and 12 s (bands at 133 k-points) on 4 vCPUs (AMD EPYC).", "r²SCAN+rVV10 single point with band energies, 4 runs (5 atoms, 242 k-points): from 5 s (bands at 280 k-points) to 7 s (bands at 320 k-points) on 16 vCPUs (AMD EPYC), summing to 23 s.", "BoltzTraP2, band interpolation and Boltzmann transport (5 atoms, 3 bands, 705 irreducible k-points): 41 s on 4 vCPUs (AMD EPYC).", "Together these used 10 vCPU-minutes."]}}